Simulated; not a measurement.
{"formula": "Y5Pt2O12", "space_group": "C2/m", "property": "phonon spectrum", "method": {"name": "harmonic phonons by finite displacements in r²SCAN", "program": "The DFT code for the forces and phonopy 4.13 for the interpolation, with our own scripts for the force constants and sums", "known_error": "In our tests on crystals that r²SCAN makes magnetic metals, the highest optical frequency at Γ, without any longitudinal shift, was typically 4% from the measured one and at worst 19% (12 crystals), but it gave a stable ferromagnet (hcp Co) a large imaginary mode in two programs."}, "notes": ["The force constants are from frozen waves at 6 distinct wavevectors, on a superlattice that is at least 11 Å across.", "The electrons are smeared by 0.15 eV, which weakens any anomaly that comes from the Fermi surface.", "The sums over the modes are given whether or not the crystal survives to each temperature, and leave out anharmonicity, thermal expansion, the electrons' part and the spins' part.", "The k-points can move a metal's low modes far: in our tests a denser mesh raised one by half in one metal, and made a large imaginary one real in another.", "The spectrum is that of this magnetic state, and weak moments that the real metal lacks could hide an instability.", "An instability that the Fermi surface causes between the calculated wavevectors could be missed, as could a weak one to a uniform strain.", "The Debye temperature is that of a Debye spectrum with the same mean frequency, and can lie far from the usual one, which rests on the sound waves.", "The dispersion's lines are in the reciprocal axes of the conventional cell, and run from Γ up to the wave that doubles the primitive cell. A point with * is interpolated, which is least sure for the lowest branches, and can make a real mode imaginary.", "Wavevectors q are in the reciprocal axes of the conventional cell.", "The values leave out spin–orbit coupling.", "The remaining notes are on the crystal's structure and ground state.", "Without a U, r²SCAN can turn an insulating oxide or halide with moments into a metal.", "r²SCAN can give a metal moments that are too large, or that the real one lacks, and can choose the wrong order."], "caution": "Some of these results are doubtful; see the notes after them.", "values": {"has_imaginary_modes": false, "highest_frequency_cm-1": 694, "optical_frequencies_at_gamma_cm-1": [99, 107, 129, 142, 142, 153, 159, 171, 172, 174, 179, 189, 195, 208, 227, 251, 252, 257, 278, 282, 287, 288, 293, 311, 314, 319, 325, 340, 340, 343, 365, 370, 385, 401, 416, 430, 449, 455, 455, 473, 489, 513, 532, 540, 553, 554, 562, 563, 599, 623, 624, 626, 664, 685], "frequencies_at_zone_boundary_cm-1": {"q = (0, 0, 1/2)": [57, 62, 80, 91, 111, 137, 139, 147, 153, 154, 166, 171, 180, 185, 190, 208, 214, 215, 235, 238, 242, 278, 285, 286, 289, 294, 308, 314, 321, 321, 328, 355, 364, 366, 388, 391, 395, 397, 432, 441, 457, 457, 459, 514, 524, 527, 532, 547, 554, 559, 564, 614, 618, 623, 625, 673, 674], "q = (1, 0, 1/2)": [67, 84, 102, 112, 119, 124, 127, 156, 156, 160, 164, 165, 171, 182, 196, 199, 200, 214, 215, 241, 249, 279, 287, 289, 292, 296, 311, 311, 326, 334, 354, 357, 358, 369, 369, 383, 383, 430, 438, 443, 447, 454, 486, 494, 497, 533, 546, 553, 558, 562, 573, 590, 607, 628, 636, 657, 691], "q = (1, 0, 0)": [67, 73, 81, 93, 109, 119, 139, 151, 159, 162, 163, 163, 176, 179, 180, 189, 202, 234, 238, 251, 263, 273, 279, 290, 293, 308, 315, 315, 319, 332, 335, 345, 353, 360, 369, 388, 388, 427, 433, 448, 453, 454, 471, 488, 513, 530, 532, 561, 562, 567, 573, 589, 610, 613, 634, 667, 694], "q = (1/2, 1/2, 0)": [91, 94, 96, 101, 107, 115, 128, 132, 149, 154, 165, 174, 180, 190, 193, 195, 198, 208, 231, 243, 244, 251, 280, 289, 311, 312, 330, 339, 342, 350, 362, 377, 380, 383, 386, 391, 394, 408, 420, 421, 443, 458, 464, 492, 511, 529, 530, 541, 551, 561, 568, 580, 602, 628, 659, 659, 672], "q = (1/2, 1/2, 1/2)": [92, 100, 100, 115, 124, 133, 139, 142, 151, 153, 164, 168, 177, 189, 193, 206, 209, 213, 217, 218, 233, 251, 291, 301, 306, 317, 322, 325, 334, 346, 366, 373, 381, 384, 389, 398, 399, 400, 409, 433, 445, 452, 459, 496, 503, 532, 539, 541, 559, 567, 580, 598, 620, 624, 630, 655, 658]}, "dispersion_cm-1": {"(ζ, 0, 0)": {"ζ = 0": [0, 0, 0, 99, 107, 129, 142, 142, 153, 159, 171, 172, 174, 179, 189, 195, 208, 227, 251, 252, 257, 278, 282, 287, 288, 293, 311, 314, 319, 325, 340, 340, 343, 365, 370, 385, 401, 416, 430, 449, 455, 455, 473, 489, 513, 532, 540, 553, 554, 562, 563, 599, 623, 624, 626, 664, 685], "ζ = 1/2*": [41, 41, 85, 97, 102, 125, 135, 146, 150, 159, 170, 171, 174, 177, 181, 199, 204, 232, 239, 251, 261, 278, 284, 290, 291, 292, 313, 316, 317, 327, 341, 345, 347, 363, 371, 390, 395, 415, 429, 451, 453, 458, 475, 482, 515, 532, 532, 559, 561, 563, 564, 603, 606, 621, 631, 666, 688], "ζ = 1": [67, 73, 81, 93, 109, 119, 139, 151, 159, 162, 163, 163, 176, 179, 180, 189, 202, 234, 238, 251, 263, 273, 279, 290, 293, 308, 315, 315, 319, 332, 335, 345, 353, 360, 369, 388, 388, 427, 433, 448, 453, 454, 471, 488, 513, 530, 532, 561, 562, 567, 573, 589, 610, 613, 634, 667, 694]}, "(0, ζ, 0)": {"ζ = 0": [0, 0, 0, 99, 107, 129, 142, 142, 153, 159, 171, 172, 174, 179, 189, 195, 208, 227, 251, 252, 257, 278, 282, 287, 288, 293, 311, 314, 319, 325, 340, 340, 343, 365, 370, 385, 401, 416, 430, 449, 455, 455, 473, 489, 513, 532, 540, 553, 554, 562, 563, 599, 623, 624, 626, 664, 685], "ζ = 1/2*": [85, 87, 98, 101, 111, 119, 121, 148, 149, 153, 163, 170, 177, 179, 196, 199, 203, 212, 229, 238, 249, 250, 283, 295, 306, 325, 329, 332, 338, 350, 356, 375, 382, 382, 386, 395, 396, 409, 415, 419, 447, 455, 466, 491, 513, 529, 530, 544, 548, 562, 565, 587, 595, 630, 658, 660, 672], "ζ = 1": [67, 73, 81, 93, 109, 119, 139, 151, 159, 162, 163, 163, 176, 179, 180, 189, 202, 234, 238, 251, 263, 273, 279, 290, 293, 308, 315, 315, 319, 332, 335, 345, 353, 360, 369, 388, 388, 427, 433, 448, 453, 454, 471, 488, 513, 530, 532, 561, 562, 567, 573, 589, 610, 613, 634, 667, 694]}, "(0, 0, ζ)": {"ζ = 0": [0, 0, 0, 99, 107, 129, 142, 142, 153, 159, 171, 172, 174, 179, 189, 195, 208, 227, 251, 252, 257, 278, 282, 287, 288, 293, 311, 314, 319, 325, 340, 340, 343, 365, 370, 385, 401, 416, 430, 449, 455, 455, 473, 489, 513, 532, 540, 553, 554, 562, 563, 599, 623, 624, 626, 664, 685], "ζ = 1/4*": [34, 37, 70, 93, 105, 134, 140, 142, 150, 160, 169, 174, 177, 187, 188, 198, 207, 223, 246, 246, 247, 277, 282, 287, 293, 294, 307, 317, 322, 324, 334, 338, 360, 366, 379, 382, 399, 411, 431, 445, 454, 458, 463, 506, 515, 532, 535, 550, 553, 561, 564, 604, 623, 624, 626, 666, 681], "ζ = 1/2": [57, 62, 80, 91, 111, 137, 139, 147, 153, 154, 166, 171, 180, 185, 190, 208, 214, 215, 235, 238, 242, 278, 285, 286, 289, 294, 308, 314, 321, 321, 328, 355, 364, 366, 388, 391, 395, 397, 432, 441, 457, 457, 459, 514, 524, 527, 532, 547, 554, 559, 564, 614, 618, 623, 625, 673, 674]}}, "density_of_states": {"bin_width_cm-1": 40, "percent_of_modes": [0, 2, 6, 10, 9, 7, 5, 8, 9, 9, 5, 6, 4, 7, 5, 5, 4, 1]}, "mean_frequency_cm-1": 343, "mean_frequency_by_element_cm-1": {"Y": 183, "Pt": 208, "O": 431}, "debye_temperature_of_the_mean_frequency_K": 657, "widest_gap_cm-1": 0, "zero_point_energy_meV_per_atom": 63.7, "vibrational_free_energy_meV_per_atom": {"50 K": 64, "100 K": 62, "200 K": 54, "298 K": 37, "600 K": -49, "1000 K": -219}, "vibrational_entropy_J_per_K_mol_atoms": {"50 K": 1.0, "100 K": 4.3, "200 K": 12.3, "298 K": 19.3, "600 K": 34.5, "1000 K": 46.7}, "isochoric_heat_capacity_J_per_K_mol_atoms": {"50 K": 2.5, "100 K": 7.6, "200 K": 15.5, "298 K": 19.5, "600 K": 23.3, "1000 K": 24.3}, "isochoric_specific_heat_at_298_K_J_per_g_K": 0.361, "mean_on_site_force_constant_N_per_m": {"Y": 202, "Pt": 759, "O": 193}, "rms_displacement_along_one_axis_at_298_K_Å": {"Y": 0.064, "Pt": 0.053, "O": 0.075}, "rms_displacement_along_one_axis_at_0_K_Å": {"Y": 0.035, "Pt": 0.025, "O": 0.054}, "rms_displacement_by_axis_at_298_K_Å": {"Y": {"a": 0.063, "b": 0.065, "c": 0.064}, "Pt": {"a": 0.054, "b": 0.049, "c": 0.056}, "O": {"a": 0.076, "b": 0.072, "c": 0.077}}}, "structure": {"cell": {"a": 12.388, "b": 5.925, "c": 7.18, "beta": 107.06}, "sites": [["Y", "2a", 0, 0, 0], ["Y", "4i", 0.2991, 0, 0.1391], ["Y", "4i", 0.3058, 0, 0.6666], ["Pt", "4h", 0, 0.2479, 0.5], ["O", "4i", 0.0003, 0, 0.3179], ["O", "4i", 0.4997, 0, 0.3128], ["O", "8j", 0.1514, 0.249, 0.0726], ["O", "8j", 0.1671, 0.2636, 0.5857]], "relaxed_in": "r²SCAN", "starting_structure": "a calculated one from the Alexandria database"}, "ground_state": {"method": "r²SCAN", "program": "dft", "energy_above_hull_meV_per_atom": 33, "magnetic_order": "ferromagnetic", "kind_of_order_is_decided_in_this_method": false}, "notes_on_the_results": {"notes": ["The zone's boundary is listed only where a wave doubles the cell. The softest mode there has 67% of its kinetic energy on Pt, 17% on O and 15% on Y, and moves the atoms mostly along b.", "The spectrum has no gap wider than 6 cm⁻¹.", "It's calculated as a metal, without LO–TO splitting, so if the real crystal has a gap, the top of each band of modes may be too low.", "The forces are those of its calculated ferromagnetic order at 0 K.", "The remaining notes are on the crystal's structure and ground state.", "The magnetic order is undecided, since the lowest states are too close to rank with confidence.", "Spin–orbit coupling takes the ground state's density of states at the Fermi level from 0.29 to 0.42 per eV per atom."]}, "run_times": {"this_property": ["r²SCAN single point, 150 runs (spin-polarised): from 31 s (19 atoms, 192 k-points) to 2.7 min (38 atoms, 96 k-points) on 16 vCPUs, summing to 3.8 h.", "phonopy, phonon spectrum and thermal properties from given force constants (19 atoms): 3 s on 4 vCPUs (Intel Xeon).", "phonopy, phonon density of states from given force constants (19 atoms): 2 s on 4 vCPUs (Intel Xeon).", "phonopy, phonon dispersion from given force constants (19 atoms): 1 s on 4 vCPUs (Intel Xeon).", "Together these used 61 vCPU-hours."]}}